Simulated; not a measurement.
{"formula": "TlCeZnSe3", "space_group": "Cmcm", "property": "magnetic ground state among collinear orders", "method": {"name": "r²SCAN+rVV10", "program": "dft", "known_error": "On compounds of Ce, Yb and the actinides in our tests, it told rightly whether a magnet has a net moment or is an antiferromagnet in 29 of 41, and gave moments to 30 of 43 that have no magnetic order. Its competing phases and elements may have used any of our builds. Put on one zero, their energies agreed within 0.13 meV per atom in nine of ten, but about one magnetic run in fifty ended in another state."}, "notes": ["The moments are spins alone, and a site's is that within a sphere whose radius is about 0.4 of its atom's shortest bond.", "The values with spin–orbit coupling rest on a further run, with no atom moved and the spins started along c. All the others leave it out. A small change in Ce's spin doesn't show that the coupling matters little.", "r²SCAN leaves the 4f electron of trivalent Ce at the Fermi level, which can make an insulator a metal. A partly filled 4f shell has several states in r²SCAN, and a calculation can end in one that is up to 0.1 eV per atom above the lowest.", "The moment on Ce is the spin alone, without the orbital moment, which opposes the spin and is usually larger."], "caution": "Some of these results are doubtful; see the notes after them.", "structure": {"cell": {"a": 4.215, "b": 14.224, "c": 11.293}, "sites": [["Tl", "4c", 0, 0.2507, 0.25], ["Ce", "4a", 0, 0, 0], ["Zn", "4c", 0, 0.5387, 0.25], ["Se", "4c", 0, 0.9349, 0.25], ["Se", "8f", 0, 0.3654, 0.5715]], "relaxed_in": "r²SCAN+rVV10", "starting_structure": "a calculated one from the Open Quantum Materials Database"}, "values": {"magnetic_order": "antiferromagnetic", "kind_of_order_is_decided_in_this_method": false, "net_moment_μB_per_formula_unit": 0.0, "site_moments_μB": {"Ce": [1.01, -1.01]}, "with_spin_orbit": {"sizes_of_spin_moments_μB": {"Ce": 1.0}}, "without_it_on_the_same_k_points": {"sizes_of_spin_moments_μB": {"Ce": 1.01}}, "list_of_orders": [{"order": "the ground state's order (spins opposed in all of the Ce–Ce pairs at 4.22 Å, all at 5.65 Å and half at 7.42 Å)", "energy_meV_per_magnetic_atom": -1.0}, {"order": "spins opposed in all of the Ce–Ce pairs at 4.22 Å, half at 5.65 Å and half at 7.42 Å", "energy_meV_per_magnetic_atom": -0.7}, {"order": "spins opposed in none of the Ce–Ce pairs at 4.22 Å, all at 5.65 Å and all at 7.42 Å", "energy_meV_per_magnetic_atom": -0.6}, {"order": "spins opposed in none of the Ce–Ce pairs at 4.22 Å, all at 5.65 Å and none at 7.42 Å", "energy_meV_per_magnetic_atom": -0.6}, {"order": "parallel spins", "energy_meV_per_magnetic_atom": 0}]}, "ground_state": {"method": "r²SCAN+rVV10", "program": "dft", "energy_above_hull_meV_per_atom": 36}, "notes_on_the_results": {"notes": ["By their coarse meshes of k-points, the list's energies can be several meV off.", "The magnetic order is undecided, since the lowest states are too close to rank with confidence. One of them has a net moment of 1.0 μB per formula unit, and the values are for another. Spins are opposed in all of the Ce–Ce pairs at 4.22 Å and in all at 5.65 Å. The spins form alternating (112) layers, 3.3 Å apart. The pairs that Se bridges at over 140° are Ce–Se–Ce at 5.65 Å (144°), all opposed.", "This is the lowest state found from ten collinear starts. The list's distances and energies, per Ce, are from rougher runs with fewer k-points, on the structure relaxed from parallel spins. With the full k-points, and relaxed only where that promised a gain, this state lies 0.3 meV per Ce below parallel spins. Relaxing this order promised next to no gain, so its structure is the one to which the parallel start relaxed. The gap depends on the order: in r²SCAN+rVV10 and on the same k-points, another state, with a net moment of 1.0 μB per formula unit, has a gap that is 0.10 eV narrower. The list leaves out further states, from −0.4 up.", "Beside the open 4f shell of trivalent Ce, the gap in r²SCAN+rVV10 usually opens at the 4f levels, and one of this size was typically a third of HSE06's in our tests."]}}